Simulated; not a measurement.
{"formula": "ScAuAl2", "space_group": "Cmcm", "property": "Mössbauer parameters", "of": {"nucleus": "197Au"}, "method": {"name": "r²SCAN", "program": "dft", "known_error": "Those of linear gold(I) were 11 to 38% too small, and those of square-planar gold(III) up to 1.9 mm/s off, most of all where the measured one is near zero."}, "notes": ["Spin–orbit coupling is left out, which can move the gradients at and beside Au. In our tests it moved some heavy elements' by next to nothing, and Bi's in Bi₂Se₃ by over half.", "The line was fitted to shifts from −1.47 to +2.45 mm/s, so one outside that range may be further off."], "values": {"sites": {"Au": {"isomer_shift_mm_per_s": null, "quadrupole_splitting_mm_per_s": 1.46, "Vzz_1e21_V_per_m2": 13.6, "asymmetry": 0.22, "Vzz_axis": "along c"}}}, "structure": {"cell": {"a": 4.255, "b": 9.955, "c": 6.726}, "sites": [["Sc", "4c", 0, 0.0742, 0.25], ["Au", "4c", 0, 0.7904, 0.25], ["Al", "8f", 0, 0.3709, 0.0502]], "relaxed_in": "r²SCAN", "starting_structure": "a calculated one from the Alexandria database"}, "ground_state": {"method": "r²SCAN", "program": "dft", "energy_above_hull_meV_per_atom": 5, "magnetic_order": "none"}, "notes_on_the_results": {"notes": ["The parameters are for atoms at rest. Velocities are for the γ ray of 77.3 keV. The splitting has the sign of eQVzz, for the ground level's tabulated quadrupole moment Q of +547 mb (Stone, IAEA, INDC(NDS)-0833, 2021).", "At Au the isomer shift comes out as +4.90 mm/s.", "By Löwdin's projections in the DFT code, Au's d orbitals hold 9.51 electrons, and dxy + dx²−y² − (dxz + dyz)/2 − dz² is +0.01, with z along the axis of Vzz. These counts move charge from anions to cations, so they compare only between sites with like neighbours, and to about 0.03 electron. A positive imbalance makes Vzz more positive, but uneven p orbitals, which aren't counted, often outweigh it.", "The isomer shift is against a source in Pt, from the density at the nucleus by a straight line that is fitted to the measured shifts of 12 sites. It misses those by nearly a fifth of their range, so the shift isn't given as a value."]}, "run_times": {"this_property": ["r²SCAN single point with electric field gradients (8 atoms, 2,880 k-points): 2.0 min on 4 vCPUs (Intel Xeon).", "r²SCAN single point with electric field gradients on a coarser k-mesh as a check (8 atoms, 1,350 k-points): 60 s on 4 vCPUs (Intel Xeon).", "r²SCAN single point (8 atoms, 600 k-points): 22 s on 4 vCPUs (AMD EPYC).", "Together these used 13 vCPU-minutes."]}}